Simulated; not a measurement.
{"formula": "Ca4Sb2O", "space_group": "I4/mmm", "property": "point defect", "of": {"defect": "O vacancy"}, "method": {"name": "r²SCAN+rVV10 supercell at one k-point, searched from several starting structures in PBEsol, corrected for its size, and set against HSE06's band edges", "program": "VASP 6.6.1, with our DFT code for the band edges and the permittivity, and pydefect 0.10.1 for the correction", "known_error": "Seven anion vacancies' levels were 0.6 eV from measured ones on average; formation energies were 0.5 eV off for Schottky and Frenkel pairs, nearly all in halides, and a like calculation of neutral oxygen vacancies was 0.8 eV off."}, "notes": ["Charges from +2 to 0 were calculated, in a supercell of 49 atoms whose images lie 10.4 Å apart. There, at one mean-value k-point, away from Γ, VASP relaxed five defect structures with PBEsol, and then, with r²SCAN+rVV10, the best at each charge that the defect held. A relaxation stops, often at its first step in the second functional, once it is predicted to gain under 4 meV more in the first or 8 meV in the second, and that gain is counted. One that runs out of steps may have up to 50 meV left. The size correction (after Kumagai and Oba) uses a static permittivity of 17 to 33 by axis.", "The remaining notes are on the crystal's structure and ground state.", "The gap in r²SCAN+rVV10 is typically 20 to 30% too narrow, by our tests.", "With spin–orbit coupling a gap in r²SCAN+rVV10 is usually too narrow, so it needn't be nearer the real one than the gap without."], "caution": "Some of these results are doubtful; see the notes after them.", "values": {"host_band_gap_eV": 1.54, "stable_charges": [1, 0], "further_charges_may_be_stable": true, "transition_levels": [{"charges": "+1/0", "above_valence_band_eV": 1.0, "below_conduction_band_eV": 0.54}], "formation_energy_with_fermi_level_at_valence_band_top_eV": {"+2": -0.68, "+1": -0.88, "0": 0.12}, "formation_energy_with_fermi_level_in_mid_gap_eV": -0.11, "growth_for_these_energies": {"favours_the_defect": "most", "chemical_potentials_from_elements_at_0_K_eV": {"O": -6.77}, "in_equilibrium_with": ["solid Ca₂Sb from the Materials Project"]}, "opposite_growth": {"chemical_potentials_from_elements_at_0_K_eV": {"O": -4.36}, "in_equilibrium_with": ["elemental Sb", "solid CaO from the Materials Project"], "adds_to_formation_energy_eV": 2.41}, "unpaired_electrons": {"+1": 1, "0": 0}, "capture_of_a_carrier": {"charge_before": 0, "captures": "hole", "zero_phonon_line_eV": 1.0, "relaxation_energy_eV": 0.27, "mean_phonon_energy_meV": 32, "huang_rhys_factor": 8.3, "classical_barrier_to_nonradiative_capture_eV": 0.5, "emission_peak_if_radiative_eV": 0.73, "emission_width_at_300_K_eV": 0.29}}, "structure": {"cell": {"a": 4.668, "c": 16.212}, "sites": [["Ca", "4c", 0, 0.5, 0], ["Ca", "4e", 0, 0, 0.1651], ["Sb", "4e", 0, 0, 0.3607], ["O", "2a", 0, 0, 0]], "relaxed_in": "r²SCAN+rVV10", "starting_structure": "a measured one from the Crystallography Open Database"}, "ground_state": {"method": "r²SCAN+rVV10", "program": "our DFT code", "energy_above_hull_meV_per_atom": 0, "magnetic_order": "none"}, "notes_on_the_results": {"notes": ["Aligned by the mean electrostatic potential, HSE06's valence-band top lies 0.18 eV below r²SCAN+rVV10's, and its conduction-band bottom 0.15 eV above r²SCAN+rVV10's, whose gap is 1.21 eV with the supercell's settings. These values leave out spin–orbit coupling, which narrows the ground state's gap by 0.18 eV. Unless it is said below, a deep level stays put while those edges move, so its depth changes by that edge's shift.", "At a charge of +1, with one unpaired electron and 75% of the atoms' spin on six Ca, its 6 nearest Ca (at first 2.33 to 2.68 Å away) move about 0.15 Å outwards. At a charge of 0, its 6 nearest Ca (at first 2.33 to 2.68 Å away) move about 0.1 Å outwards.", "At a charge of 0 the defect can capture a hole from the valence-band top, which frees 1.00 eV. The atoms then move, by 1.5 amu^½ Å in mass-weighted distance, and give 0.27 eV to phonons, so the emission peaks at 0.73 eV. Of that relaxation, 0.14 eV is the correction for the cell's size, mostly for the ions' polarisation beyond it. The motion and its forces are only those within the cell. By the forces that set off that motion, the phonons' mean energy is 32 meV, and so the Huang–Rhys factor is 8.3. That makes the band 0.22 eV wide at half its height in the cold, and 0.29 eV at 300 K. The two states' parabolas cross 0.50 eV up, which is the classical barrier to capture without light. Any error in HSE06's gap passes into these energies. Stiff modes rule the phonons' mean energy, so the Huang–Rhys factor is a lower bound. In our tests in GaN, this method's emission peaks were 0.15 to 0.9 eV too low.", "No run was made at a negative charge, since the search stops where PBEsol shows no level of the defect's own for more electrons, so such a state isn't ruled out.", "O₂ is taken as no richer than at 1000 K and 1 bar, and all else is at 0 K. With the Fermi level less than 0.88 eV above the valence-band top its energy is below zero, so it would form until it had pushed the Fermi level back."]}, "run_times": {"this_property": ["Our DFT code, r²SCAN single point, 2 runs (7 atoms): 6 s (75 k-points) and 7 s (243 k-points) on 4 vCPUs (Intel Xeon Platinum 8488C).", "Our DFT code, r²SCAN single point with band energies, 5 runs (7 atoms, 75 k-points): from 4 s (bands at 5 k-points) to 8 s (bands at 55 k-points) on 4 vCPUs, summing to 29 s.", "Our DFT code, HSE06 single point with band energies (7 atoms, 147 k-points, bands at 2 k-points): 58 s on 16 vCPUs (AMD EPYC).", "Our DFT code, r²SCAN single point with band energies (7 atoms, 147 k-points, bands at 4 k-points): 7 s on 4 vCPUs (AMD EPYC).", "Our DFT code, r²SCAN DFPT Γ-point phonons, permittivity and Born charges with their ground state (7 atoms, 100 k-points, 600-point k-mesh for the density and further k-points of its own for the field's response): 37 s on 16 vCPUs (AMD EPYC).", "pydefect, finite-size charge corrections, 7 runs: 2 to 3 s each on 4 vCPUs, summing to 15 s.", "Its runs, timed or not, include those on the perfect crystal, and any on an element, but not those behind its hull of competing phases."]}}